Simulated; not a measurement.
{"formula": "C3H6Cl4CuN2O", "space_group": "P2_1/c", "property": "Bader charges", "method": {"name": "r²SCAN+rVV10, with Bader's analysis of the density", "program": "our DFT code", "known_error": "In our tests on over 100 crystals, our DFT code's and VASP's mean charges of an element differed by 0.01 e in the median, and by about 0.3 e at most, in perchlorates, where our DFT code's match a calculation with all the electrons."}, "notes": ["Sites are numbered by element in the order of the structure's list, and are given only where an element's atoms differ by 0.05 e or more.", "A Bader charge is not an oxidation state: in a salt it's usually smaller, and in an alloy it also counts how the atoms share the space.", "Our own script averages the atoms' charges, and gives any maximum of the density on a bond between two like atoms of a non-metal or metalloid to those atoms.", "The remaining notes are on the crystal's structure and ground state.", "r²SCAN binds monovalent Cu in oxides too weakly against divalent Cu and the metal, by about 0.1 eV for each Cu atom in our test against measurement. So it makes Cu₂O unstable against CuO and Cu, though the real one is stable. r²SCAN binds monovalent Cu in halides too weakly against divalent Cu and the metal, by 0.3 to 0.5 eV for each Cu atom in our tests against measurement. So it makes the real CuCl, CuBr and CuI unstable, and halides with less Cu too stable.", "Without a U, the gap in r²SCAN+rVV10 of a compound with moments on an open d shell can be several times too narrow.", "r²SCAN+rVV10 can choose the wrong magnetic order, or give one to a crystal that really has none."], "structure": {"cell": {"a": 8.972, "b": 13.696, "c": 7.177, "beta": 98.07}, "sites": [["Cu", "4e", 0.0863, 0.239, 0.3242], ["C", "4e", 0.3024, 0.5557, 0.171], ["C", "4e", 0.4194, 0.6139, 0.1414], ["C", "4e", 0.4867, 0.5239, 0.7326], ["O", "4e", 0.0952, 0.1131, 0.8506], ["N", "4e", 0.3637, 0.0295, 0.7498], ["N", "4e", 0.4508, 0.0629, 0.2979], ["H", "4e", 0.0095, 0.081, 0.7773], ["H", "4e", 0.0902, 0.097, 0.9832], ["H", "4e", 0.1826, 0.5674, 0.1451], ["H", "4e", 0.3025, 0.0881, 0.7834], ["H", "4e", 0.3422, 0.0858, 0.3014], ["H", "4e", 0.4231, 0.6859, 0.0829], ["Cl", "4e", 0.0979, 0.0727, 0.2829], ["Cl", "4e", 0.1038, 0.741, 0.916], ["Cl", "4e", 0.2969, 0.2404, 0.5417], ["Cl", "4e", 0.364, 0.6098, 0.643]], "relaxed_in": "r²SCAN+rVV10", "starting_structure": "a measured one from the Crystallography Open Database"}, "values": {"mean_charges_e": {"Cu": 1.07, "C": 0.71, "O": -1.2, "N": -1.32, "H": 0.45, "Cl": -0.5}, "charges_of_unlike_sites_e": {"C1": 0.42, "C2": 0.42, "C3": 1.28, "H1": 0.62, "H2": 0.62, "H3": 0.19, "H4": 0.54, "H5": 0.53, "H6": 0.17, "Cl1": -0.65, "Cl2": -0.63, "Cl3": -0.65, "Cl4": -0.08}, "mean_basin_volumes_Å3": {"Cu": 10.6, "C": 9.1, "O": 15.8, "N": 13.1, "H": 3.3, "Cl": 29.5}}, "ground_state": {"method": "r²SCAN+rVV10", "program": "our DFT code", "energy_above_hull_meV_per_atom": 147, "magnetic_order": "antiferromagnetic"}, "run_times": {"this_property": ["Our DFT code, r²SCAN+rVV10 single point with Bader charges (68 atoms, 48 k-points, spin-polarised): 4.0 min on 16 vCPUs (AMD EPYC)."]}}